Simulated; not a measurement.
{"formula": "CeSn3", "space_group": "Pm-3m", "property": "the thermal expansion, the Grüneisen parameter, and the volume and bulk modulus when warm", "method": {"name": "quasi-harmonic phonons, starting from the crystal as relaxed in r²SCAN", "program": "The DFT code; the learned potential PET-OMat", "settings": {"functional": "PBEsol", "axes": false}, "run_in": "PBEsol", "by_quantity": ["bulk modulus: PBEsol, Reuss's bound at 300 K, on the crystal relaxed again in that", "Grüneisen parameter, linear thermal expansion: PBEsol, quasi-harmonic to first order, at 300 K, on the crystal relaxed again in that", "heat capacity: PBEsol, quasi-harmonic to first order, at constant pressure, with the electrons' part, if any, at 300 K, on the crystal relaxed again in that", "mean linear thermal expansion: PBEsol, quasi-harmonic to first order, on the crystal relaxed again in that"], "in_general": "Phonons at a few wavevectors are calculated with the crystal pulled and pushed, after relaxing it in the chosen functional. Grüneisen's relation gives the expansion, at the volume of 0 K. Further anharmonicity and magnetic disorder are left out. For 50 simple crystals at 300 K, PBEsol and r²SCAN were typically 5–10% off measurement, and one time in ten a quarter off (Adachi, 2009; Corruccini and Gniewek, 1961; others). The DFT code gives the forces and stresses. Our own scripts take the compliance and the phonons by finite differences, and sum over the modes. Learned potentials, on structures that they relaxed, usually guide the choice of wavevectors and swelling.", "caveats": ["Learned potentials only chose its wavevectors and screened its stability.", "Here the full approximation takes each frequency as a straight line in the strain. In our test on seven cubic crystals, a fifth to a third of its rise over the first-order value came from that simplification.", "This first-order formula was chosen here over the full quasi-harmonic one because it matched measured expansions better, and this crystal may have been among those compared."]}, "structure": {"cell": {"a": 4.737}, "sites": [["Ce", "1a", 0, 0, 0], ["Sn", "3c", 0, 0.5, 0.5]], "relaxed_in": "r²SCAN", "starting_structure": "a measured one from the Crystallography Open Database"}, "values": {"mean_linear_thermal_expansion_at_300_K_by_PBEsol_in_10⁻⁶/K": 15.9, "mean_linear_thermal_expansion_from_300_to_1000_K_by_PBEsol_in_10⁻⁶/K": 16.7, "mean_Grüneisen_parameter_at_300_K_by_PBEsol": 1.96, "thermal_pressure_coefficient_at_300_K_by_PBEsol_in_MPa/K": 3.28, "Reuss_bulk_modulus_at_300_K_by_PBEsol_in_GPa": "65.5 (and 69.6 at 0 K without vibrations)", "heat_capacity_at_constant_pressure_at_300_K_by_PBEsol_in_J/(K·mol_of_atoms)": 26.1, "volume_at_300_K_with_vibrations_by_PBEsol_in_Å³_per_atom": "25.37 (and 25.00 without them)", "mean_linear_thermal_expansion_at_300_K_in_the_full_quasi-harmonic_approximation_by_PBEsol_in_10⁻⁶/K": 17.5, "share_of_the_positive_part_of_the_expansion_at_300_K_that_modes_with_a_negative_Grüneisen_parameter_cancel_by_PBEsol_in_%": 0}, "notes_on_the_results": {"notes": ["Thermal expansion, quasi-harmonic to first order, in the DFT code with PBEsol, after relaxing the crystal again in that method, to 25.00 Å³ per atom. Its largest moment there is 0.28 μB, where r²SCAN gave 0.94. The phonons are frozen waves at 2 special wavevectors, in supercells of up to 16 atoms, with the crystal pulled and pushed by up to 0.8%. The wavevectors were chosen by the learned potential PET-OMat, which gives 17.6 × 10⁻⁶/K for the mean coefficient, on a structure that the potential relaxed and DFT didn't. In our tests such a set typically missed a denser one's mean coefficient by 1%, and one time in ten by 4%.", "At 300 K the mean linear coefficient is 15.9 × 10⁻⁶/K. The mean coefficient is 13.4 at 100 K, 15.4 at 200 K, 16.2 at 400 K, 16.4 at 500 K, 16.8 at 700 K and 17.3 at 1000 K, and averages 16.7 from 300 to 1000 K. By 1300 K its mean length has changed by over 1.7%, beyond which this first-order theory isn't trusted. At face value, and if the crystal stays solid, it gives 17.8 at 1300 K. The modes and the stiffness are kept as at 0 K, so a real crystal's coefficient usually rises further when hot.", "At 300 K the coefficient is the mean Grüneisen parameter, 1.96, times the heat capacity, 1.67 J/(K cm³), over three times the bulk modulus, 68.7 GPa by Reuss's bound, all at the volume that zero-point motion gives at 0 K. The first two multiply to the thermal pressure coefficient, by which the pressure rises at fixed volume: 3.28 MPa/K. The full quasi-harmonic approximation, which lets the crystal soften as it swells, gives 17.5 × 10⁻⁶/K, which is no surer. Here the full approximation takes each frequency as a straight line in the strain. In our test on seven cubic crystals, a fifth to a third of its rise over the first-order value came from that simplification.", "The lowest third of the modes, at 67 cm⁻¹ on average and with 67% of their kinetic energy on Sn, have a Grüneisen parameter of 1.95, and add 5.2 × 10⁻⁶/K to the mean coefficient. For the middle third (98 cm⁻¹, 86% on Sn) those are 1.96 and 5.1, and for the highest (131 cm⁻¹, 71% on Sn) 1.99 and 5.1. In our test, a finer set of wavevectors typically moved such a parameter by under 0.1, but by up to 0.4, and a frequency by up to 6%. The electrons add 0.5 × 10⁻⁶/K to the mean coefficient. No mode at these wavevectors has a negative Grüneisen parameter.", "Zero-point motion changes the static crystal's volume by +0.34%, and warming to 300 K by a further +1.14%, which makes 25.37 Å³ per atom. That takes the bulk modulus from the static crystal's 69.6 GPa to 65.5. The heat capacity at 300 K is 25.3 J/(K·mol of atoms) at constant volume, and 26.1 at constant pressure. Of each, 0.9 is the electrons'.", "The calculated modes' frequencies follow, in cm⁻¹ at the volume of 0 K, with each one's Grüneisen parameter under an even pressure in brackets. At q = (1/4, 1/4, 0), which stands for 50.0% of the zone: 40 (1.65), 57 (2.06), 82 (2.41), 83 (1.92), 87 (2.32), 91 (2.15), 102 (1.64), 109 (1.82), 117 (1.96), 132 (2.11), 137 (2.01), 144 (1.89). At q = (1/2, 1/4, 1/4), which stands for 50.0% of the zone: 62 (1.74), 67 (1.86), 69 (2.03), 79 (1.95), 80 (1.93), 96 (1.57), 105 (1.71), 109 (1.88), 109 (2.50), 130 (2.13), 138 (2.05), 145 (1.98). Here q is in the reciprocal axes of the conventional cell.", "In DFT the crystal is stable at the wavevectors that were calculated, near the volume that zero-point motion gives it, and hasn't been tested elsewhere. The electrons are smeared by 0.25 eV, which can hide an instability that comes from states near the Fermi level. The crystal is stable throughout the zone in the learned potential PET-OMat, on a structure that the potential relaxed and DFT didn't. Left out are defects, melting and other changes of phase, and any anharmonicity beyond the modes' shift with strain. The spins keep their order at 0 K, so what its loss does to the volume, which makes Invar and other magnets shrink, is left out too. Ce keeps one valence at every temperature here, though in some real metals that changes, and the volume with it. Where Ce's does, it adds to the expansion."], "on_the_method": {"caveats": ["The wavevectors were chosen by the learned potential PET-OMat, which gives 17.6 × 10⁻⁶/K for the mean coefficient, on a structure that the potential relaxed and DFT didn't. In our tests such a set typically missed a denser one's mean coefficient by 1%, and one time in ten by 4%.", "For the middle third (98 cm⁻¹, 86% on Sn) those are 1.96 and 5.1, and for the highest (131 cm⁻¹, 71% on Sn) 1.99 and 5.1. In our test, a finer set of wavevectors typically moved such a parameter by under 0.1, but by up to 0.4, and a frequency by up to 6%."]}}, "run_times": {"this_calculation": ["PBEsol single point, 10 runs: from 28 s (8 atoms, 432 k-points) to 3.8 min (8 atoms, 432 k-points, spin-polarised) on 4 vCPUs (Intel Xeon), summing to 16 min.", "PBEsol single point, 10 runs (16 atoms, 64 k-points, spin-polarised): 2.2 to 6.7 min each on 16 vCPUs, summing to 45 min.", "PBEsol relaxation, 3 runs (8 atoms): from 96 s (432 k-points, 3 steps) to 6.3 min (180 k-points, spin-polarised, 5 steps) on 4 vCPUs (Intel Xeon), summing to 13 min.", "The learned potential PET-OMat, relaxation, and quasi-harmonic phonons in supercells (4-atom unit cell): 23 s on 4 vCPUs (Intel Xeon).", "Together these used 14 vCPU-hours."]}}